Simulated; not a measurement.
{"formula": "SrLaFeRuO6", "space_group": "Pc", "property": "refractive index and optical absorption", "method": {"name": "r²SCAN+U by independent particles, moved to HSE06's gap, without excitons, local fields, phonons or spin–orbit coupling", "program": "dft", "known_error": "We have no test on magnets, and in our tests on 54 other crystals with direct gaps over 1.2 eV, it missed the refractive index measured below the gap by 3% on average."}, "notes": ["The onsets share the error of HSE06's gap. In our tests on 44 magnetic insulators of 3d metals, HSE06 missed the measured gap, mostly an edge of absorption, by 0.7 eV on average, and was usually too wide.", "The remaining notes are on the crystal's structure and ground state.", "r²SCAN+U can choose the wrong magnetic order, or give one to a crystal that really has none."], "caution": "Some of these results are doubtful; see the notes after them.", "structure": {"cell": {"a": 5.558, "b": 5.549, "c": 9.713, "beta": 125.36}, "sites": [["Sr", "2a", 0, 0.2252, 0], ["La", "2a", 0.4952, 0.2844, 0.5031], ["Fe", "2a", 0.7474, 0.244, 0.2502], ["Ru", "2a", 0.2458, 0.2495, 0.7506], ["O", "2a", 0.001, 0.4752, 0.7826], ["O", "2a", 0.0768, 0.0311, 0.2863], ["O", "2a", 0.4352, 0.477, 0.2214], ["O", "2a", 0.4986, 0.0376, 0.7125], ["O", "2a", 0.5541, 0.262, 1.002], ["O", "2a", 0.927, 0.2425, 0.4993]], "relaxed_in": "r²SCAN+U (U = 2.5 eV on Fe)", "starting_structure": "a calculated one from the Materials Project"}, "values": {"refractive_index_at_long_wavelengths": 2.71, "electronic_permittivity": 7.37, "refractive_index_at_589_nm": 2.02, "refractive_index_at_589_nm_by_polarisation": {"at 22° from c": 0.76, "at 13° from a": 2.35, "along b": 3.14}, "birefringence_at_long_wavelengths": 0.308, "birefringence_at_589_nm": 2.385, "abbe_number": null, "onset_of_direct_absorption_at_1_per_μm_eV": 1.79, "onset_above_band_gap_eV": 0.12, "onset_of_direct_absorption_at_10_per_μm_eV": 1.82, "direct_absorption_at_589_nm_per_μm": 51, "efficiency_of_an_ideal_solar_cell_0.5_μm_thick_by_direct_absorption_percent": 23.0}, "ground_state": {"method": "r²SCAN+U", "program": "dft", "energy_above_hull_meV_per_atom": 8, "magnetic_order": "antiferromagnetic"}, "notes_on_the_results": {"notes": ["Every transition is moved up by 1.33 eV, which makes the least direct gap 1.77 eV, as in HSE06. The band gap in HSE06 is 1.67 eV, and without phonons nothing is absorbed between the two.", "The transition across r²SCAN+U's least direct gap is forbidden or nearly so: its Kane energy 2|p|²/m is under 0.01 eV. No transition at that point up to 3.0 eV higher has a mean Kane energy of 1 eV. But absorption is strong just above that gap, so the transition across the least direct gap doesn't describe the edge.", "The polarisations' onsets lie close together: their spread, from where one reaches 1 per μm to where all do, is 0.02 eV.", "Up to 9 eV, the mean ε₂, smoothed, has peaks of 14 at 2.0 eV, 4.6 at 2.7 eV and 6.0 at 5.4 eV.", "Light of 589 nm lies above the direct gap, so the index there is the real part of a complex one, which we haven't tested and which can change fast with the wavelength. The mean index doesn't rise from 656 nm to 486, where it is 4.41 and 2.95, so it has no Abbe number.", "Sunlight (AM1.5G) offers 23.5 mA/cm² above the band gap of 1.67 eV, of which a film 500 nm thick on a mirror, with no reflection at its front, absorbs 18.4 by direct transitions. With only the radiative loss of a perfect absorber with that gap, a film's efficiency would be 23.0%. That is as uncertain as the absorption near the edge.", "The shift exceeds the gap that it corrects, so the strength of the absorption near the edge is uncertain. Where that absorption is strong, the index is uncertain too, even at long wavelengths. In a magnet one shift for all transitions is crude, and those within an ion's own shell, which colour many such crystals, are missing. r²SCAN+U misplaces the f levels of La, so the transitions from or to them are unreliable.", "HSE06 can hold up moments and open a false gap in a compound of a 4d or 5d metal that is really a metal, as many ruthenates and molybdates are.", "The remaining notes are on the crystal's structure and ground state.", "Against the structure on which the magnetic orders were first compared, the lowest one's relaxation shifts atoms by up to 0.05 Å.", "The crystal has moments on Ru, which has no U, and in our tests on such compounds the gap in r²SCAN+U was typically a third of HSE06's.", "The ground state leaves out spin–orbit coupling, which is strong on Ru, and can change or remove the moments, and with them the order and any gap."]}, "run_times": {"this_property": ["HSE06 single point with band energies (40 atoms, 18 k-points, bands at 8 k-points, spin-polarised): 3.3 min on 32 vCPUs (AMD EPYC).", "r²SCAN+U single point with independent-particle optics, 2 runs (40 atoms, 80 k-points, spin-polarised): 5.6 min (1 k-point for the optics, 154 empty bands) and 99 min (218 empty bands) on 16 vCPUs (AMD EPYC).", "Together these used 30 vCPU-hours."]}}